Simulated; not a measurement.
{"formula": "Ga2Se3", "space_group": "Cc", "property": "the gap in a hybrid made for molecules, with unscreened exchange at long range", "method": {"name": "a long-range corrected hybrid, starting from the crystal as relaxed in r²SCAN", "program": "dft", "settings": {"hybrid": "CAM-B3LYP"}, "run_in": "CAM-B3LYP", "as_run": ["The DFT code calculated the crystal as relaxed in r²SCAN, with no atom moved, in CAM-B3LYP, which has 19% exact exchange at short range and 65% at long range, with parameters fitted to molecules."], "in_general": "CAM-B3LYP (Yanai et al., 2004) and LC-ωPBE (Vydrov and Scuseria, 2006) lack a crystal's screening. Spin–orbit coupling and zero-point motion are left out. Allowing for those, in our tests CAM-B3LYP's gaps were 1 to 3 eV too wide in semiconductors and main-group oxides, and LC-ωPBE's 4 to 5, reaching 5 and 7 with partly filled d shells. CAM-B3LYP was within about 1 eV in alkali halides and alkaline-earth fluorides. The DFT code gives the levels and the moments. Our own scripts find the band edges, taking levels between the k-mesh's points from a like hybrid of shorter range."}, "notes": ["The DFT code calculated the crystal as relaxed in r²SCAN, with no atom moved, in CAM-B3LYP, which has 19% exact exchange at short range and 65% at long range, with parameters fitted to molecules."], "values": {"band_gap_by_CAM-B3LYP_in_eV": 4.61}, "structure": {"cell": {"a": 6.727, "b": 11.829, "c": 6.696, "beta": 108.6}, "sites": [["Ga", "4a", 0, 0.085, 0], ["Ga", "4a", 0.032, 0.2514, 0.5036], ["Se", "4a", 0.1342, 0.4146, 0.3631], ["Se", "4a", 0.145, 0.2565, 0.8898], ["Se", "4a", 0.1617, 0.0782, 0.3849]], "relaxed_in": "r²SCAN", "starting_structure": "a measured one from the Crystallography Open Database"}, "notes_on_the_results": {"notes": ["Band gap (CAM-B3LYP): 4.61 eV, direct, at Γ. r²SCAN's own gap is 1.62 eV, and direct."]}, "run_times": {"this_calculation": ["CAM-B3LYP single point (10 atoms, 36 k-points): 75 s on 16 vCPUs (AMD EPYC).", "The DFT code, double-range-separated hybrid single point with band energies (10 atoms, 36 k-points, bands at 3 k-points): 59 s on 16 vCPUs (AMD EPYC).", "Together these used 36 vCPU-minutes."]}}